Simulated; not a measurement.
{"formula": "MgAl10O16", "space_group": "R3m", "property": "electronic permittivity and Born charges", "method": {"name": "HSE06 perturbation theory, with the ions held, on the structure from r²SCAN", "program": "dft", "known_error": "In our tests of HSE06 on 19 crystals without moments, the electronic permittivity was typically 2% from the measured one, and at worst 35% too low."}, "notes": ["The indices and the reflectance, at normal incidence, hold well below the gap and above the vibrations, and the polarisability is by Clausius and Mossotti's relation. A single permittivity is a mean over directions, and the single index and the reflectance follow from the mean electronic permittivity. The principal indices are listed lowest first, and the birefringence is their spread.", "Tensors have x along a and y in the plane of a and b, and a Born tensor is that of the atom at its site's listed position, with a row for each direction of the field. An element's sites are numbered in the structure's order.", "The structure's stability wasn't tested in HSE06.", "The remaining notes are on the crystal's structure and ground state.", "The gap in r²SCAN is typically 20 to 30% too narrow, by our tests."], "values": {"electronic_permittivity": 2.92, "refractive_index": 1.71, "principal_refractive_indices": [1.702, 1.714, 1.714], "birefringence": 0.012, "reflectance_below_the_gap": 0.069, "electronic_polarisability_Å3_per_formula_unit": 23.4, "electronic_permittivity_tensor": [[2.94, 0, 0], [0, 2.94, 0], [0, 0, 2.9]], "born_charges_e": [{"site": "Mg", "mean": 2.05, "tensor": [[2.02, 0, 0], [0, 2.02, 0], [0, 0, 2.09]]}, {"site": "Al1", "mean": 2.81, "tensor": [[2.68, 0, 0], [0, 2.68, 0], [0, 0, 3.06]]}, {"site": "Al2", "mean": 2.84, "tensor": [[2.68, 0, 0], [0, 2.68, 0], [0, 0, 3.15]]}, {"site": "Al3", "mean": 2.77, "tensor": [[2.64, 0, 0], [0, 2.64, 0], [0, 0, 3.04]]}, {"site": "Al4", "mean": 2.91, "tensor": [[2.88, 0, 0], [0, 2.88, 0], [0, 0, 2.98]]}, {"site": "Al5", "mean": 2.91, "tensor": [[3.07, 0, 0.03], [0, 3.07, -0.02], [0.07, -0.04, 2.61]]}, {"site": "Al6", "mean": 2.9, "tensor": [[3.08, -0.08, 0.05], [-0.08, 2.99, -0.03], [0.01, -0.01, 2.65]]}, {"site": "O1", "mean": -2.0, "tensor": [[-1.86, 0, 0], [0, -1.86, 0], [0, 0, -2.29]]}, {"site": "O2", "mean": -1.98, "tensor": [[-1.82, 0, 0], [0, -1.82, 0], [0, 0, -2.29]]}, {"site": "O3", "mean": -2.0, "tensor": [[-1.88, 0, 0], [0, -1.88, 0], [0, 0, -2.22]]}, {"site": "O4", "mean": -1.91, "tensor": [[-1.95, 0, 0], [0, -1.95, 0], [0, 0, -1.82]]}, {"site": "O5", "mean": -1.99, "tensor": [[-2.13, 0.17, -0.05], [0.17, -1.93, 0.03], [-0.06, 0.03, -1.91]]}, {"site": "O6", "mean": -1.89, "tensor": [[-1.99, 0, -0.34], [0, -1.99, 0.2], [-0.35, 0.2, -1.68]]}, {"site": "O7", "mean": -1.88, "tensor": [[-1.99, 0.02, -0.33], [0.02, -1.96, 0.19], [-0.33, 0.19, -1.68]]}, {"site": "O8", "mean": -1.9, "tensor": [[-1.9, 0, 0.04], [0, -1.9, -0.02], [0.01, -0.01, -1.89]]}]}, "measured": ["Measured on MgAl10O16 (spinel, Fd-3m): refractive index 1.729 (at 589 nm, synthetic, MgO.5Al2O3).", "Measured on MgAl10O16 (spinel, Fd-3m): refractive index 1.729 (at 589 nm, synthetic)."], "structure": {"cell": {"a": 5.659, "c": 27.115}, "sites": [["Mg", "3a", 0, 0, 0.0002], ["Al", "3a", 0, 0, 0.1186], ["Al", "3a", 0, 0, 0.3121], ["Al", "3a", 0, 0, 0.5], ["Al", "3a", 0, 0, 0.6207], ["Al", "9b", 0.1613, 0.8387, 0.8894], ["Al", "9b", 0.168, 0.832, 0.3964], ["O", "3a", 0, 0, 0.1873], ["O", "3a", 0, 0, 0.4343], ["O", "3a", 0, 0, 0.6873], ["O", "3a", 0, 0, 0.9275], ["O", "9b", 0.1542, 0.8458, 0.2675], ["O", "9b", 0.1654, 0.8346, 0.7625], ["O", "9b", 0.1659, 0.8341, 0.5236], ["O", "9b", 0.1871, 0.8129, 0.0214]], "relaxed_in": "r²SCAN", "starting_structure": "a calculated one from the Materials Project"}, "ground_state": {"method": "r²SCAN", "program": "dft", "energy_above_hull_meV_per_atom": 30, "magnetic_order": "none"}, "run_times": {"this_property": ["HSE06 single point (27 atoms, 16 k-points): 12 s on 16 vCPUs (AMD EPYC).", "HSE06 DFPT permittivity and Born charges with their ground state (27 atoms, 16 k-points): 2.1 min on 16 vCPUs (AMD EPYC).", "Together these used 37 vCPU-minutes."]}}